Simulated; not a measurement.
{"series": "A free film of polar orthorhombic (Pca2₁) ZrO2 with (011) faces, 8 layers of cations thick, at its crystal's own lattice, with n × (F⁻ added on the polarisation's positive face and O replaced by F on its negative one) in the cell", "what_changes": "the number n", "about": "These values are gathered from the members' own records, and the series may have further members that aren't given here. A pair of members is compared in the methods that have both. The methods disagree on it if two put it in opposite orders, each by more than any stated margin, and it's otherwise too close to tell if one is within that margin. Signs are counted likewise. A percentage is null where the mean size is within the margin. Agreement between methods doesn't show that they're right.", "quantities": [{"quantity": "the film's energy over the compound's usual crystal, against free HF and H2O at 0 K, in meV per cation", "methods_and_checks": ["Single points, in VASP unless another code is named, on r²SCAN+rVV10 structures that the learned potential PET-MAD searched, at 0 K with static nuclei. One-shot HSE06 is HSE06's energy and levels on r²SCAN+rVV10's orbitals, without self-consistency. It hasn't been checked against measurements. A search with twice the effort, from another seed, found a lower form, by over 0.02 J/m², in 3 of 34 films with an ending or moved ions that keep their phase. The largest gain was 0.09 J/m², or 8% of their mean surface energy. The records give the forms so found, but a film with no such start may have missed as much."], "members": [{"member": "n = 1", "note": "The bare film that its change counts from is only metastable, 0.37 J/m² over one that has left the phase, in r²SCAN+rVV10.", "r²SCAN+rVV10": 365.7, "r²SCAN": 313.7, "PBEsol": 302.1, "LDA": 344.5, "one-shot HSE06": 303.8, "HSE06": 303.4}, {"member": "n = 2", "note": "A film that we count as having left this phase is 0.08 J/m² lower in r²SCAN+rVV10. Its faces have over 11 μC/cm² of uncancelled charge. The bare film that its change counts from is only metastable, 0.37 J/m² over one that has left the phase, in r²SCAN+rVV10. It seems to have split into two opposed polar domains, so no shift is given.", "r²SCAN+rVV10": 246.3, "r²SCAN": 209.3, "PBEsol": 216.9, "LDA": 228.5, "one-shot HSE06": 229.1, "HSE06": 228.6}], "agreement": {"margin": 3.0, "all methods": {"on_each_member's_sign": {"agree": 2, "disagree": 0}, "on_each_pair's_order": {"agree": 1, "disagree": 0}}, "r²SCAN against r²SCAN+rVV10": {"on_each_member's_sign": {"agree": 2, "disagree": 0}, "on_each_pair's_order": {"agree": 1, "disagree": 0}, "mean_difference": -44.5, "mean_absolute_difference_as_percent_of_the_mean_size": 14.5, "mean_absolute_difference_in_changes_between_members_as_percent_of_their_mean_size": 12.6}, "PBEsol against r²SCAN+rVV10": {"on_each_member's_sign": {"agree": 2, "disagree": 0}, "on_each_pair's_order": {"agree": 1, "disagree": 0}, "mean_difference": -46.5, "mean_absolute_difference_as_percent_of_the_mean_size": 15.2, "mean_absolute_difference_in_changes_between_members_as_percent_of_their_mean_size": 28.6}, "LDA against r²SCAN+rVV10": {"on_each_member's_sign": {"agree": 2, "disagree": 0}, "on_each_pair's_order": {"agree": 1, "disagree": 0}, "mean_difference": -19.5, "mean_absolute_difference_as_percent_of_the_mean_size": 6.4, "mean_absolute_difference_in_changes_between_members_as_percent_of_their_mean_size": 2.8}, "one-shot HSE06 against r²SCAN+rVV10": {"on_each_member's_sign": {"agree": 2, "disagree": 0}, "on_each_pair's_order": {"agree": 1, "disagree": 0}, "mean_difference": -39.5, "mean_absolute_difference_as_percent_of_the_mean_size": 12.9, "mean_absolute_difference_in_changes_between_members_as_percent_of_their_mean_size": 37.4}, "HSE06 against r²SCAN+rVV10": {"on_each_member's_sign": {"agree": 2, "disagree": 0}, "on_each_pair's_order": {"agree": 1, "disagree": 0}, "mean_difference": -40.0, "mean_absolute_difference_as_percent_of_the_mean_size": 13.1, "mean_absolute_difference_in_changes_between_members_as_percent_of_their_mean_size": 37.4}}}, {"quantity": "the film's gap, in eV", "methods_and_checks": ["Single points, in VASP unless another code is named, on r²SCAN+rVV10 structures that the learned potential PET-MAD searched, at 0 K with static nuclei. One-shot HSE06 is HSE06's energy and levels on r²SCAN+rVV10's orbitals, without self-consistency. The crystals' ionisation energies in HSE06, one-shot or self-consistent, against 9 from photoemission on oxides and GaN: 7% off on average (our mark is 10%), and 3 are too large in size; the changes between them are 71% off (mark 50%), and 24 of 27 go the right way. This missed our marks. A search with twice the effort, from another seed, found a lower form, by over 0.02 J/m², in 3 of 34 films with an ending or moved ions that keep their phase. The largest gain was 0.09 J/m², or 8% of their mean surface energy. The records give the forms so found, but a film with no such start may have missed as much. One-shot gaps are wider than self-consistent ones by 10% in TiO2, 32% in CeO2, and within 5% of them in our other compounds that had both."], "members": [{"member": "n = 1", "note": "The bare film that its change counts from is only metastable, 0.37 J/m² over one that has left the phase, in r²SCAN+rVV10.", "r²SCAN+rVV10": 3.93, "one-shot HSE06": 5.13, "HSE06": 4.92}, {"member": "n = 2", "note": "A film that we count as having left this phase is 0.08 J/m² lower in r²SCAN+rVV10. Its faces have over 11 μC/cm² of uncancelled charge. The bare film that its change counts from is only metastable, 0.37 J/m² over one that has left the phase, in r²SCAN+rVV10. It seems to have split into two opposed polar domains, so no shift is given.", "r²SCAN+rVV10": 3.83, "one-shot HSE06": 5.0, "HSE06": 4.8}], "agreement": {"margin": 0.05, "all methods": {"on_each_member's_sign": {"agree": 2, "disagree": 0}, "on_each_pair's_order": {"agree": 1, "disagree": 0}}, "one-shot HSE06 against r²SCAN+rVV10": {"on_each_member's_sign": {"agree": 2, "disagree": 0}, "on_each_pair's_order": {"agree": 1, "disagree": 0}, "mean_difference": 1.18, "mean_absolute_difference_as_percent_of_the_mean_size": 30.5, "mean_absolute_difference_in_changes_between_members_as_percent_of_their_mean_size": 30.0}, "HSE06 against r²SCAN+rVV10": {"on_each_member's_sign": {"agree": 2, "disagree": 0}, "on_each_pair's_order": {"agree": 1, "disagree": 0}, "mean_difference": 0.98, "mean_absolute_difference_as_percent_of_the_mean_size": 25.3, "mean_absolute_difference_in_changes_between_members_as_percent_of_their_mean_size": 20.0}}}, {"quantity": "the energy of the change from the bare film, against free HF and H2O at 0 K, in eV for each pair of charges", "methods_and_checks": ["Single points, in VASP unless another code is named, on r²SCAN+rVV10 structures that the learned potential PET-MAD searched, at 0 K with static nuclei. One-shot HSE06 is HSE06's energy and levels on r²SCAN+rVV10's orbitals, without self-consistency. It hasn't been checked against measurements. A search with twice the effort, from another seed, found a lower form, by over 0.02 J/m², in 3 of 34 films with an ending or moved ions that keep their phase. The largest gain was 0.09 J/m², or 8% of their mean surface energy. The records give the forms so found, but a film with no such start may have missed as much."], "members": [{"member": "n = 1", "note": "The bare film that its change counts from is only metastable, 0.37 J/m² over one that has left the phase, in r²SCAN+rVV10.", "r²SCAN+rVV10": -3.853, "r²SCAN": -3.762, "PBEsol": -3.434, "LDA": -3.64, "one-shot HSE06": -3.539, "HSE06": -3.542}, {"member": "n = 2", "note": "A film that we count as having left this phase is 0.08 J/m² lower in r²SCAN+rVV10. Its faces have over 11 μC/cm² of uncancelled charge. The bare film that its change counts from is only metastable, 0.37 J/m² over one that has left the phase, in r²SCAN+rVV10. It seems to have split into two opposed polar domains, so no shift is given.", "r²SCAN+rVV10": -2.882, "r²SCAN": -2.717, "PBEsol": -2.398, "LDA": -2.748, "one-shot HSE06": -2.367, "HSE06": -2.369}], "agreement": {"margin": 0.03, "all methods": {"on_each_member's_sign": {"agree": 2, "disagree": 0}, "on_each_pair's_order": {"agree": 1, "disagree": 0}}, "r²SCAN against r²SCAN+rVV10": {"on_each_member's_sign": {"agree": 2, "disagree": 0}, "on_each_pair's_order": {"agree": 1, "disagree": 0}, "mean_difference": 0.128, "mean_absolute_difference_as_percent_of_the_mean_size": 3.8, "mean_absolute_difference_in_changes_between_members_as_percent_of_their_mean_size": 7.6}, "PBEsol against r²SCAN+rVV10": {"on_each_member's_sign": {"agree": 2, "disagree": 0}, "on_each_pair's_order": {"agree": 1, "disagree": 0}, "mean_difference": 0.452, "mean_absolute_difference_as_percent_of_the_mean_size": 13.4, "mean_absolute_difference_in_changes_between_members_as_percent_of_their_mean_size": 6.7}, "LDA against r²SCAN+rVV10": {"on_each_member's_sign": {"agree": 2, "disagree": 0}, "on_each_pair's_order": {"agree": 1, "disagree": 0}, "mean_difference": 0.173, "mean_absolute_difference_as_percent_of_the_mean_size": 5.2, "mean_absolute_difference_in_changes_between_members_as_percent_of_their_mean_size": 8.1}, "one-shot HSE06 against r²SCAN+rVV10": {"on_each_member's_sign": {"agree": 2, "disagree": 0}, "on_each_pair's_order": {"agree": 1, "disagree": 0}, "mean_difference": 0.415, "mean_absolute_difference_as_percent_of_the_mean_size": 12.3, "mean_absolute_difference_in_changes_between_members_as_percent_of_their_mean_size": 20.7}, "HSE06 against r²SCAN+rVV10": {"on_each_member's_sign": {"agree": 2, "disagree": 0}, "on_each_pair's_order": {"agree": 1, "disagree": 0}, "mean_difference": 0.412, "mean_absolute_difference_as_percent_of_the_mean_size": 12.2, "mean_absolute_difference_in_changes_between_members_as_percent_of_their_mean_size": 20.8}}}, {"quantity": "the vacuum's level beside the polarisation's negative face, over that beside its positive one, in eV", "methods_and_checks": ["Single points, in VASP unless another code is named, on r²SCAN+rVV10 structures that the learned potential PET-MAD searched, at 0 K with static nuclei. One-shot HSE06 is HSE06's energy and levels on r²SCAN+rVV10's orbitals, without self-consistency. It hasn't been checked against measurements. A search with twice the effort, from another seed, found a lower form, by over 0.02 J/m², in 3 of 34 films with an ending or moved ions that keep their phase. The largest gain was 0.09 J/m², or 8% of their mean surface energy. The records give the forms so found, but a film with no such start may have missed as much."], "members": [{"member": "n = 1", "note": "The bare film that its change counts from is only metastable, 0.37 J/m² over one that has left the phase, in r²SCAN+rVV10.", "r²SCAN+rVV10": -1.96, "r²SCAN": -1.97, "PBEsol": -1.83, "LDA": -1.81}, {"member": "n = 2", "note": "A film that we count as having left this phase is 0.08 J/m² lower in r²SCAN+rVV10. Its faces have over 11 μC/cm² of uncancelled charge. The bare film that its change counts from is only metastable, 0.37 J/m² over one that has left the phase, in r²SCAN+rVV10. It seems to have split into two opposed polar domains, so no shift is given.", "r²SCAN+rVV10": -0.23, "r²SCAN": -0.24, "PBEsol": -0.22, "LDA": -0.22}], "agreement": {"margin": 0.05, "all methods": {"on_each_member's_sign": {"agree": 2, "disagree": 0}, "on_each_pair's_order": {"agree": 1, "disagree": 0}}, "r²SCAN against r²SCAN+rVV10": {"on_each_member's_sign": {"agree": 2, "disagree": 0}, "on_each_pair's_order": {"agree": 1, "disagree": 0}, "mean_difference": -0.01, "mean_absolute_difference_as_percent_of_the_mean_size": 0.9, "mean_absolute_difference_in_changes_between_members_as_percent_of_their_mean_size": 0.0}, "PBEsol against r²SCAN+rVV10": {"on_each_member's_sign": {"agree": 2, "disagree": 0}, "on_each_pair's_order": {"agree": 1, "disagree": 0}, "mean_difference": 0.07, "mean_absolute_difference_as_percent_of_the_mean_size": 6.4, "mean_absolute_difference_in_changes_between_members_as_percent_of_their_mean_size": 6.9}, "LDA against r²SCAN+rVV10": {"on_each_member's_sign": {"agree": 2, "disagree": 0}, "on_each_pair's_order": {"agree": 1, "disagree": 0}, "mean_difference": 0.08, "mean_absolute_difference_as_percent_of_the_mean_size": 7.3, "mean_absolute_difference_in_changes_between_members_as_percent_of_their_mean_size": 8.1}}}]}